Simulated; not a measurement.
{"formula": "K2BaRhO4", "space_group": "I-4m2", "property": "effective masses", "method": {"name": "r²SCAN without spin–orbit coupling or phonons, as the bare bands' conductivity masses, averaged over each edge's carriers at 300 K", "program": "The DFT code and BoltzTraP2 26.3.1"}, "notes": ["A carrier's mass is the harmonic mean over directions.", "The distance to the next band is the least at one k-point, among the states within 0.1 eV of the edge.", "The moments are held in their order, which a real crystal may have lost at 300 K. Another order, even of nearly the same energy, can halve or double a heavy mass.", "The remaining notes are on the crystal's structure and ground state.", "r²SCAN can choose the wrong magnetic order, or give one to a crystal that really has none."], "caution": "Some of these results are doubtful; see the notes after them.", "structure": {"cell": {"a": 6.308, "c": 6.986}, "sites": [["K", "2a", 0, 0, 0], ["K", "2c", 0, 0.5, 0.25], ["Ba", "2b", 0, 0, 0.5], ["Rh", "2d", 0, 0.5, 0.75], ["O", "8h", 0.2871, 0.7871, 0.25]], "relaxed_in": "r²SCAN", "starting_structure": "a calculated one from the Alexandria database"}, "values": {"electron_mass_mₑ": 5.4, "electron_masses_by_direction_mₑ": {"in the ab plane": 4.6, "along c": 7.8}, "electron_density_of_states_mass_mₑ": 6.2, "effective_density_of_conduction_states_at_300_K_per_cm3": 3.9e+20, "distance_to_the_next_conduction_band_of_its_spin_eV": 0.0, "hole_mass_mₑ": 5.0, "hole_masses_by_direction_mₑ": {"in the ab plane": 4.7, "along c": 5.8}, "hole_density_of_states_mass_mₑ": 4.1, "effective_density_of_valence_states_at_300_K_per_cm3": 2.1e+20, "distance_to_the_next_valence_band_of_its_spin_eV": 0.28}, "ground_state": {"method": "r²SCAN", "program": "dft", "energy_above_hull_meV_per_atom": 7, "magnetic_order": "antiferromagnetic"}, "notes_on_the_results": {"notes": ["Two bands of one spin meet at the conduction bottom, to within 5 meV.", "The gap of these bands, 1.17 eV, is well under HSE06's, 2.46, so their edges may be other states than the real ones, or have other shapes.", "The magnetic cell is twice as large as the crystal's primitive cell. That folds the bands, so the next band can be the same one, brought from another wavevector.", "The remaining notes are on the crystal's structure and ground state.", "Without a U, the gap in r²SCAN of a compound with moments on an open d shell can be several times too narrow.", "The ground state leaves out spin–orbit coupling, which is strong on Rh, and can change or remove the moments, and with them the order and any gap."], "on_the_method": {"known_error": "We have no test on magnets or on bands as narrow as its electrons' and holes', whose masses depend strongly on the functional, and whose real carriers often hop as small polarons."}}, "run_times": {"this_property": ["r²SCAN single point with band energies, 4 runs (16 atoms, 144 k-points, spin-polarised): from 14 s (bands at 30 k-points) to 82 s (bands at 320 k-points) on 16 vCPUs, summing to 3.1 min.", "BoltzTraP2, band interpolation and Boltzmann transport (16 atoms, 14 bands, 106 irreducible k-points): 5 s on 4 vCPUs (Intel Xeon).", "Together these used 50 vCPU-minutes."]}}